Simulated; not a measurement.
{"formula": "Sc6Ir7Al16", "space_group": "Fm-3m", "property": "plasma frequency and Fermi velocity", "method": {"name": "r²SCAN", "program": "The DFT code and BoltzTraP2 26.3.1", "known_error": "In our tests on 28 metals, its plasma frequencies missed the measured ones by 13% in the median and were mostly too high, most of all in the magnets Fe and FeSn, at 1.7 and 2.6 times the measured."}, "notes": ["BoltzTraP2 interpolated the bands from 56 irreducible k-points. The sums over the Fermi surface are at 300 K, without spin–orbit coupling. The plasma frequency is Drude's, unscreened. All electrons are taken to have one mean free path λ, which isn't calculated. Correlations that make electrons heavier are left out.", "These are the figures of the magnetic order that is given, and can change much with that order."], "caution": "The crystal's structure or ground state is in some doubt; see the notes after the results.", "structure": {"cell": {"a": 12.308}, "sites": [["Sc", "24e", 0.2921, 0, 0], ["Ir", "4a", 0, 0, 0], ["Ir", "24d", 0, 0.25, 0.25], ["Al", "32f", 0.12, 0.12, 0.12], ["Al", "32f", 0.3332, 0.3332, 0.3332]], "relaxed_in": "r²SCAN", "starting_structure": "a calculated one from the Materials Project"}, "values": {"plasma_frequency_eV": 2.05, "rms_fermi_velocity_1e5_m_per_s": 2.29, "resistivity_times_mean_free_path_1e-16_ohm_m2": 31.9, "spin_polarisation_of_current_percent": -34}, "ground_state": {"method": "r²SCAN", "program": "dft", "energy_above_hull_meV_per_atom": 6, "magnetic_order": "ferromagnetic", "kind_of_order_is_decided_in_this_method": false}, "notes_on_the_results": {"notes": ["The mean plasma frequency is 1.18 eV for the majority spin and 1.67 eV for the minority spin, which add in squares. In these sums the two spins have 0.36 and 0.14 states per eV and atom, with root-mean-square velocities of 1.55 and 3.55 × 10⁵ m/s. With one relaxation time, the current's spin polarisation is 34%, in favour of the minority spin.", "The remaining notes are on the crystal's structure and ground state.", "The magnetic order is undecided, since the lowest states are too close to rank with confidence. DFT often gives a metal weak moments that the real one lacks, so this one's may not be real."]}, "run_times": {"this_property": ["r²SCAN single point with band energies, 5 runs (29 atoms, 6×6×6 k-mesh, spin-polarised): from 24 s (bands at 16 k-points) to 2.7 min (bands at 320 k-points) on 16 vCPUs (AMD EPYC), summing to 5.3 min.", "BoltzTraP2, band interpolation and Boltzmann transport, 3 runs (29 atoms, 24 bands): from 5 s (16 irreducible k-points) to 10 s (56 irreducible k-points) on 4 vCPUs (AMD EPYC), summing to 20 s.", "Together these used 86 vCPU-minutes."]}}